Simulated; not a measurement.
{"formula": "CaB3O3(OH)5·H2O", "space_group": "P-1", "property": "band gap", "method": {"name": "HSE06, without phonons or spin–orbit coupling, but for the values that name the coupling", "program": "dft"}, "values": {"band_gap_eV": 7.58, "gap_type": "direct", "valence_top_at": "Γ", "conduction_bottom_at": "Γ", "least_direct_gap_eV": 7.58, "band_gap_with_spin_orbit_eV": 7.58}, "structure": {"cell": {"a": 6.416, "b": 6.546, "c": 8.17, "alpha": 86.74, "beta": 89.57, "gamma": 77.45}, "sites": [["Ca", "2i", 0.2446, 0.4907, 0.1237], ["H", "2i", 0.0538, 0.8734, 0.2854], ["H", "2i", 0.0603, 0.3345, 0.4013], ["H", "2i", 0.1516, 0.0404, 0.0849], ["H", "2i", 0.2242, 0.4552, 0.4748], ["H", "2i", 0.2699, 0.7593, 0.5604], ["H", "2i", 0.3344, 0.0795, 0.4001], ["H", "2i", 0.3574, 0.8214, 0.8442], ["B", "2i", 0.1684, 0.208, 0.8676], ["B", "2i", 0.3011, 0.5408, 0.7622], ["B", "2i", 0.4909, 0.1787, 0.6983], ["O", "2i", 0.0415, 0.8374, 0.1734], ["O", "2i", 0.1487, 0.437, 0.8453], ["O", "2i", 0.198, 0.6584, 0.6161], ["O", "2i", 0.2088, 0.1591, 0.0416], ["O", "2i", 0.2114, 0.3488, 0.3971], ["O", "2i", 0.3331, 0.0897, 0.7621], ["O", "2i", 0.3442, 0.929, 0.393], ["O", "2i", 0.3794, 0.6728, 0.8794], ["O", "2i", 0.4949, 0.3841, 0.7174]], "relaxed_in": "r²SCAN+rVV10", "starting_structure": "a measured one from the Crystallography Open Database"}, "ground_state": {"method": "r²SCAN+rVV10", "program": "dft", "energy_above_hull_meV_per_atom": 2, "band_gap_eV": 6.21, "magnetic_order": "none"}, "notes_on_the_results": {"notes": ["Spin–orbit coupling doesn't change the gap in r²SCAN on this structure, and so is taken not to change HSE06's."], "on_the_method": {"known_error": "In our tests on 19 crystals other than halides to which it gave over 6 eV, HSE06 missed the measured gap, mostly an edge of absorption, by 0.65 eV on average, and was usually too narrow."}}, "run_times": {"this_property": ["HSE06 single point with band energies (40 atoms, 18 k-points, bands at 7 k-points): 29 s on 16 vCPUs (AMD EPYC).", "r²SCAN single point, 2 runs (40 atoms): 7 s (32 k-points) and 17 s (140 k-points) on 16 vCPUs (AMD EPYC).", "r²SCAN single point with band energies, 2 runs (40 atoms, 32 k-points): 9 s (bands at 22 k-points) and 18 s (bands at 112 k-points) on 16 vCPUs (AMD EPYC).", "r²SCAN+SOC single point with band energies (40 atoms, 32 k-points, with a search for the band edges over many further k-points): 34 s on 16 vCPUs (AMD EPYC).", "Together these used 30 vCPU-minutes.", "Of these, the runs added for a study of the band edges with spin–orbit coupling (methods run: r²SCAN, r²SCAN+SOC) used 23 vCPU-minutes.", "A calculation may also rest on runs that weren't added for it."]}}